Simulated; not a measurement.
{"formula": "Sr2TiO(PO4)2", "space_group": "Cc", "property": "orbital make-up of the electronic states", "method": {"name": "r²SCAN, with Löwdin's projections of the states", "program": "our DFT code", "known_error": "In our tests on 61 crystals, our DFT code and VASP agreed within 0.05 eV on a centre and 1 point on a share nine times in ten, but another choice of orbitals often changes a share by 10 to 60% of itself, and typically moves a centre by 0.1 eV, or by 0.3 for an early metal's d and 0.7 for a metal's p."}, "notes": ["Our DFT code projects the states on free atoms' orbitals, made orthogonal by Löwdin's method, and our own script averages over energy, so counts and shares are approximate.", "A shell's centre is the mean energy of the middle 80% of its filled states, over all its element's atoms, and its marks are the means around their 10% and 90% points. Its count includes its share of the bonds, so a formally empty shell has one too.", "What a shell has below the lowest energy that is counted, as in the 2s bands of N, O and F, is left out, so its count can be short.", "Energies are from the valence-band top, and states are counted down to −12 eV. A shell may have gaps between its marks, so its centre is a mean and needn't be a level. Weight in a distant band can pull a mark far out, and the centre too.", "The shares of the highest filled and the lowest empty state are means over any states that are degenerate with them. Those within 0.3 eV can differ, since a flatter band nearby can outweigh that state.", "The rest of the states lies in shells that aren't named, such as most elements' outer s, or in no orbital, as between the atoms. Most metals' empty p shells aren't projected on, so their neighbours' counts and shares take in part of that weight.", "The empty d shell of Sr is projected on for the shares, and not for the counts.", "The d shell of Sr is wide enough to take in part of the neighbours' states, so its weight in the filled states can be too high.", "The remaining notes are on the crystal's structure and ground state.", "In a wide-gap oxide of Ti, V, Nb, Ta, Mo or W, the gap in r²SCAN is typically 0 to 15% below the measured edge of absorption, by our tests."], "structure": {"cell": {"a": 7.376, "b": 15.866, "c": 6.767, "beta": 120.54}, "sites": [["Sr", "4a", -0.0018, 0.0444, -0.0021], ["Sr", "4a", 0, 0.3758, 0.5], ["Ti", "4a", 0.2342, 0.2474, 0.2357], ["P", "4a", -0.0007, 0.1626, 0.5003], ["P", "4a", -0.0006, 0.4236, 0.0001], ["O", "4a", 0.0017, 0.2075, 0.0037], ["O", "4a", 0.11, 0.1068, 0.7135], ["O", "4a", 0.1219, 0.3643, 0.214], ["O", "4a", 0.1563, 0.2224, 0.4769], ["O", "4a", 0.1628, 0.4769, 0.9858], ["O", "4a", 0.3371, 0.0233, 0.5168], ["O", "4a", 0.3433, 0.2771, 0.0221], ["O", "4a", 0.3774, 0.1349, 0.2853], ["O", "4a", 0.3889, 0.3935, 0.7876]], "relaxed_in": "r²SCAN", "starting_structure": "a calculated one from the Materials Project"}, "values": {"filled_shells": {"Ti 3d": {"electrons_per_atom": 1.9, "centre_eV": -3.12, "lower_mark_eV": -6.1, "upper_mark_eV": -1.0}, "P 3p": {"electrons_per_atom": 1.0, "centre_eV": -4.84, "lower_mark_eV": -5.9, "upper_mark_eV": -2.5}, "O 2p": {"electrons_per_atom": 5.0, "centre_eV": -2.49, "lower_mark_eV": -5.7, "upper_mark_eV": -0.4}}, "shares_within_0.3_eV_of_the_valence_band_top_percent": {"O 2p": 96, "Sr 4d": 1, "Ti 3d": 1, "the rest": 1}, "shares_within_0.3_eV_of_the_conduction_band_bottom_percent": {"Ti 3d": 86, "O 2p": 11, "P 3p": 1, "the rest": 2}, "shares_of_the_highest_filled_state_percent": {"O 2p": 96, "Sr 4d": 1, "Ti 3d": 1, "the rest": 1}, "shares_of_the_lowest_empty_state_percent": {"Ti 3d": 88, "O 2p": 8, "Sr 4d": 1, "the rest": 3}}, "ground_state": {"method": "r²SCAN", "program": "our DFT code", "energy_above_hull_meV_per_atom": 0, "magnetic_order": "none"}, "run_times": {"this_property": ["Our DFT code, r²SCAN single point with density of states, 2 runs (28 atoms, 5×5×5 k-mesh, 10×10×10 k-mesh for the density of states): 2.9 to 3.3 min each on 16 vCPUs (AMD EPYC).", "Of these, the runs added for the analysis of the shells (methods run: r²SCAN) used 46 vCPU-minutes.", "Of these, the runs added for the analysis of the band edges (methods run: r²SCAN) used 53 vCPU-minutes.", "A calculation may also rest on runs that weren't added for it."]}}